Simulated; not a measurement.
{"formula": "La4Mg3Al", "space_group": "P4/mmm", "property": "electric field gradients and quadrupole couplings", "method": {"name": "r²SCAN", "program": "dft", "known_error": "In our tests on 74 crystals, none a known magnet or with a U, 83 quadrupole couplings lay typically 10% from the measured ones, but small ones can be far off, and in four salts with nearly degenerate d orbitals Fe's Mössbauer splittings were mostly 1.6 to 3 times too large."}, "notes": ["The gradients are for atoms at rest. Vzz is the tensor's principal value of largest size. A coupling is the size of eQVzz/h, for the isotope's tabulated quadrupole moment Q (Stone, IAEA, INDC(NDS)-0833, 2021). A site's number counts its element's sites in the structure's order.", "The gradients are those of the magnetic state, whose order, uneven filling of the orbitals or slight distortion can give a site a gradient or an asymmetry that the structure's symmetry forbids. Where it makes a site's atoms differ, the largest is given. An NQR line leaves out the hyperfine field of that order, which would split it."], "caution": "Some of these results are doubtful; see the notes after them.", "structure": {"cell": {"a": 3.902, "c": 16.033}, "sites": [["La", "2g", 0, 0, 0.1295], ["La", "2g", 0, 0, 0.387], ["Mg", "1c", 0.5, 0.5, 0], ["Mg", "2h", 0.5, 0.5, 0.2552], ["Al", "1d", 0.5, 0.5, 0.5]], "relaxed_in": "r²SCAN", "starting_structure": "a guess, made by putting other elements into a known structure and scaling its cell"}, "values": {"sites": {"La1": {"Vzz_1e21_V_per_m2": -3.9, "asymmetry": 0.0, "isotope": "139La", "quadrupole_coupling_size_MHz": 19.4, "highest_NQR_line_MHz": 4.16}, "La2": {"Vzz_1e21_V_per_m2": 0.39, "asymmetry": 0.0, "isotope": "139La", "quadrupole_coupling_size_MHz": 1.94, "highest_NQR_line_MHz": 0.415}, "Mg1": {"Vzz_1e21_V_per_m2": -0.15, "asymmetry": 0.0, "isotope": "25Mg", "quadrupole_coupling_size_MHz": 0.707, "highest_NQR_line_MHz": 0.212}, "Mg2": {"Vzz_1e21_V_per_m2": 0.34, "asymmetry": 0.0, "isotope": "25Mg", "quadrupole_coupling_size_MHz": 1.62, "highest_NQR_line_MHz": 0.485}, "Al": {"Vzz_1e21_V_per_m2": -1.31, "asymmetry": 0.0, "Vzz_axis": "along c", "isotope": "27Al", "quadrupole_coupling_size_MHz": 4.65, "highest_NQR_line_MHz": 1.4}}}, "ground_state": {"method": "r²SCAN", "program": "dft", "energy_above_hull_meV_per_atom": null, "magnetic_order": "antiferromagnetic"}, "notes_on_the_results": {"notes": ["By Löwdin's projections, Al's p orbital along the axis of Vzz holds 0.87 electrons, and the two across it 0.67 each on average. These counts move charge from anions to cations, so they compare only between sites with like neighbours, and to about 0.03 electron. In our tests such counts followed large changes of a gradient, but not always those of about 10%.", "At La1, La2, Mg1 and Mg2, a coarser mesh of k-points may change the gradient by up to a quarter, or by 0.04 × 10²¹ V/m² where it is small.", "The remaining notes are on the crystal's structure and ground state.", "Each spin is spread over several atoms or lies between them. The spin density's absolute value adds up to 0.76 μB per formula unit, and the moments within atomic spheres, without their signs, to 0.35. The state that counts as parallel spins has a net moment of 0.58 μB per formula unit. DFT often gives a metal weak moments that the real one lacks, so this one's may not be real.", "Another opposed order of its spins, which wasn't relaxed, may lie as low, and would have somewhat different moments and bands."]}, "run_times": {"this_property": ["r²SCAN single point with electric field gradients, 2 runs (16 atoms, spin-polarised): 2.5 min (196 k-points) and 3.7 min (392 k-points) on 4 vCPUs (Intel Xeon).", "r²SCAN single point (16 atoms, 196 k-points, spin-polarised): 3.6 min on 4 vCPUs (Intel Xeon).", "Together these used 39 vCPU-minutes."]}}